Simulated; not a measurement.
{"formula": "SrRh4P2", "space_group": "P4_2/mnm", "property": "plasma frequency and Fermi velocity", "method": {"name": "r²SCAN", "program": "The DFT code and BoltzTraP2 26.3.1", "known_error": "In our tests on 28 metals, its plasma frequencies missed the measured ones by 13% in the median and were mostly too high, most of all in the magnets Fe and FeSn, at 1.7 and 2.6 times the measured."}, "notes": ["BoltzTraP2 interpolated the bands from 637 irreducible k-points. The sums over the Fermi surface are at 300 K, without spin–orbit coupling. The plasma frequency is Drude's, unscreened. All electrons are taken to have one mean free path λ, which isn't calculated. Correlations that make electrons heavier are left out."], "values": {"plasma_frequency_eV": 4.16, "rms_fermi_velocity_1e5_m_per_s": 4.75, "resistivity_times_mean_free_path_1e-16_ohm_m2": 13.8, "lowest_plasma_frequency_eV": 3.07, "highest_plasma_frequency_eV": 5.75, "resistivity_times_mean_free_path_along_best_axis_1e-16_ohm_m2": 7.33, "resistivity_times_mean_free_path_along_worst_axis_1e-16_ohm_m2": 24.7}, "structure": {"cell": {"a": 7.707, "c": 3.667}, "sites": [["Sr", "2a", 0, 0, 0], ["Rh", "8i", 0.1688, 0.5766, 0], ["P", "4f", 0.2687, 0.2687, 0]], "relaxed_in": "r²SCAN", "starting_structure": "a calculated one from the Alexandria database"}, "ground_state": {"method": "r²SCAN", "program": "dft", "energy_above_hull_meV_per_atom": 70, "magnetic_order": "none"}, "notes_on_the_results": {"notes": ["The plasma frequency is 3.07 eV in the ab plane and 5.75 along c, with a root mean square of 4.16. On their own k-mesh, these sums have 0.46 states per eV and atom at the Fermi level.", "The resistivity times λ is 24.7 × 10⁻¹⁶ Ω m² in the ab plane and 7.33 along c, with a harmonic mean of 13.8."]}, "run_times": {"this_property": ["r²SCAN single point with band energies, 7 runs (14 atoms, 275 k-points): from 11 s (bands at 48 k-points) to 38 s (bands at 637 k-points) on 16 vCPUs (Intel Xeon), summing to 2.8 min.", "BoltzTraP2, band interpolation and Boltzmann transport, 4 runs (14 atoms): from 4 s (8 bands, 48 irreducible k-points) to 6 s (9 bands, 637 irreducible k-points) on 4 vCPUs (Intel Xeon), summing to 18 s.", "Together these used 46 vCPU-minutes."]}}